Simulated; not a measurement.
{"material": "amorphous SiO₂/largely crystalline HfO₂ with an oxide layer of 75% B and 25% Li", "family": "dipole layers between amorphous silica and largely crystalline hafnia", "design": {"dopant": "Li", "codopant": "B", "share": 75}, "added_cations_1e14_per_cm2": {"B": 5.44, "Li": 1.81}, "method": "Learned potentials made this structure. NEP89 quenched the two films, and PET-MAD relaxed them, and then, with every mass set to 25 u, melted the middle of the stack at 5000 K, held it at 3200 K for 4.5 ps, cooled it to 1400 K in 9 ps and then to 100 K, and relaxed it. r²SCAN at 500 eV (PAW, Γ point, dipole correction) then relaxed it for up to 12 steps, towards 0.12 eV/Å. Atoms tagged 0 stayed where the potentials put them, and those tagged 2 moved as one body. The undoped stacks' and crystalline oxides' values were calculated beforehand in the DFT code, with the same PAW files. A threshold shift is the vacuum step of a blank, which is the same stack with a layer of HfO₂, less this stack's.", "check_against_measurements": "This method missed its check: for six elements, differences between mean shifts were 0.32 V off, where 0.25 was allowed and predicting no change gives 0.44. That supports a large change's direction, and not its size. The other quantities are unchecked. No measured shift was compared for B. No measured shift was compared for Li.", "limits": "There is no silicon channel, gate metal or fixed charge, and the layer was put at the interface by hand. The potentials have no explicit long-range electrostatics. PET-MAD's energies favour large dipoles more than r²SCAN's do, so it probably exaggerates differences between layers. The slab's free faces can set its gap. The melt's height is fixed by an assumed volume for each oxide, which the added thickness mostly repeats.", "note": "This is one small glass. Its step scatters from glass to glass by 0.6 to 1.2 V, depending on the layer, so only the mean of many is a prediction. A state's shares are as the DFT code divides it among the atoms, and another division would give other shares.", "zero_of_the_shifts": "The blank only adds HfO₂ to HfO₂, which should shift nothing, yet its vacuum step lies 0.26 ± 0.05 V from that of the stack with no layer, for an unknown cause. So the zero of these shifts is unsure by about that much, and those from the blank were mostly more negative than the measured ones.", "threshold_shift_of_all_cells_V": {"mean": -0.619, "standard_error": 0.096, "cells": 128, "mean_from_the_stack_with_no_layer": -0.355}, "r2SCAN": {"vacuum_step_hafnia_less_silica_eV": -0.153, "slab_gap_eV": 4.058, "highest_filled_state_shares": {"O": 0.93, "Si": 0.0, "Hf": 0.06, "Li": 0.0, "B": 0.01}, "lowest_empty_state_shares": {"O": 0.47, "Si": 0.07, "Hf": 0.44, "Li": 0.01, "B": 0.01}, "threshold_shift_V": -1.687, "largest_force_left_eV_per_angstrom": 1.587, "dopants": {"B": {"effective_coordination_number": 3.14, "oxygen_bond_angstrom": 1.391, "share_of_its_oxygens_on_Si": 0.35, "share_of_its_oxygens_on_Hf": 0.53}, "Li": {"effective_coordination_number": 2.54, "oxygen_bond_angstrom": 1.928, "share_of_its_oxygens_on_Si": 0.5, "share_of_its_oxygens_on_Hf": 0.5}}, "Si_O_Si_bridges": 43, "oxygens_on_one_Si": 10, "O_O_bonds": 0}, "structure_from_the_learned_potentials": {"cell_angstrom": [10.5, 10.5, 28.0], "elements": "O Si O Si O O Si Si O Si O Si O O O O Si O O O O Si Si O O O Si O O O O O Si O O O O Si O O O O Si O O Si Si Si O O O Si O O Si O O O O O O Si Si O O O O O Si Si Si Si O Hf O O Hf O O O Hf Hf O O O Hf O Hf O Hf O O Hf O O O O Hf O O O O O Hf Hf O O Hf Hf O O Hf Hf O Hf O O Hf O O O O O O O O Hf O Hf O Hf O O O O O O Hf O O O Hf Hf Hf O Li B O B O B O O B O O B O Li O O B", "tags": "001110000111110001010111100110010101011101101011111100110110000000000011112222222112121111212222121111112121222222222121111222211122121211112111111111111111111111", "positions_angstrom": [[10.264, 2.8, 5.292], [2.263, 7.018, 6.837], [3.954, 7.026, 10.704], [7.522, 2.333, 13.214], [5.812, 7.75, 12.255], [3.798, 2.827, 8.082], [10.419, 5.594, 7.332], [8.931, 3.667, 5.801], [3.517, 6.931, 5.834], [5.551, 7.319, 10.673], [4.708, 1.522, 10.28], [3.495, 2.313, 9.585], [9.547, 5.16, 10.957], [6.168, 8.634, 9.971], [2.628, 7.058, 8.417], [5.298, 7.05, 7.658], [6.586, 6.3, 8.25], [1.265, 0.837, 13.834], [7.691, 7.498, 8.315], [9.43, 7.707, 10.492], [1.378, 5.684, 6.654], [0.878, 10.095, 12.785], [5.876, 0.971, 11.219], [9.255, 2.699, 9.908], [0.706, 0.038, 11.167], [4.754, 1.205, 6.14], [3.985, 2.627, 6.477], [8.582, 9.546, 8.833], [1.942, 8.965, 12.95], [5.816, 10.239, 8.111], [1.142, 0.468, 5.923], [5.523, 10.146, 12.143], [9.658, 3.0, 8.363], [3.788, 1.552, 14.965], [2.437, 2.69, 5.929], [2.931, 2.49, 12.763], [10.167, 6.987, 8.109], [10.297, 6.56, 11.282], [3.055, 3.629, 10.425], [6.336, 2.2, 12.123], [7.506, 3.908, 5.015], [2.58, 9.062, 10.134], [6.972, 9.815, 9.186], [3.308, 9.922, 7.233], [0.713, 3.318, 11.65], [5.055, 7.336, 6.07], [1.609, 10.327, 9.836], [9.101, 7.961, 8.924], [6.23, 6.054, 9.85], [7.093, 0.532, 10.241], [1.311, 6.707, 10.696], [2.285, 3.663, 11.85], [1.452, 8.335, 6.329], [1.031, 9.946, 8.329], [2.564, 7.457, 9.978], [2.324, 1.233, 9.572], [5.306, 8.948, 5.847], [2.538, 5.018, 12.687], [1.407, 8.684, 15.857], [5.923, 6.235, 5.205], [10.247, 4.506, 8.515], [1.723, 9.815, 6.908], [6.281, 4.722, 5.776], [6.855, 5.044, 7.266], [4.933, 3.802, 5.848], [8.547, 2.899, 7.184], [9.44, 5.187, 6.111], [0.447, 2.175, 7.778], [0.943, 2.064, 6.208], [4.836, 10.209, 6.805], [2.407, 1.904, 14.184], [9.668, 3.57, 11.254], [2.934, 7.186, 14.676], [1.014, 9.402, 17.68], [0.707, 6.382, 22.922], [0.702, 8.823, 22.983], [9.456, 2.436, 22.56], [2.453, 6.431, 20.963], [4.202, 6.38, 22.92], [2.454, 1.183, 20.979], [2.453, 7.677, 22.552], [5.147, 2.808, 15.665], [2.592, 0.303, 17.49], [9.453, 9.156, 21.17], [8.757, 7.455, 16.944], [5.956, 2.435, 22.561], [5.745, 7.888, 17.539], [5.964, 1.278, 18.772], [7.685, 10.447, 19.28], [2.313, 6.355, 18.757], [5.95, 6.435, 20.962], [1.721, 3.143, 15.096], [0.706, 5.018, 21.445], [2.454, 3.901, 21.164], [7.704, 8.824, 22.985], [0.704, 3.58, 22.979], [6.538, 2.484, 17.098], [9.454, 7.679, 22.553], [4.217, 2.052, 17.692], [9.66, 2.704, 17.506], [1.876, 2.551, 17.791], [6.179, 10.392, 17.194], [4.581, 10.362, 19.292], [9.455, 6.53, 18.894], [4.204, 10.27, 21.461], [0.564, 0.105, 19.327], [9.456, 6.431, 20.966], [0.796, 3.826, 16.788], [7.705, 10.271, 21.463], [5.955, 3.906, 21.166], [7.705, 1.138, 22.938], [2.454, 2.433, 22.561], [0.704, 10.27, 21.462], [9.458, 3.901, 21.162], [7.707, 5.018, 21.442], [0.707, 1.136, 22.938], [4.202, 8.822, 22.981], [9.399, 1.126, 18.86], [4.205, 1.136, 22.936], [7.722, 2.449, 19.243], [4.192, 5.629, 19.193], [9.453, 10.082, 17.416], [2.058, 5.382, 16.966], [5.955, 9.16, 21.174], [7.708, 3.58, 22.976], [5.954, 1.187, 20.979], [5.953, 7.678, 22.552], [0.488, 5.328, 14.761], [7.64, 9.072, 17.737], [8.138, 0.876, 13.566], [4.204, 5.017, 21.444], [2.453, 9.156, 21.17], [7.808, 5.157, 19.317], [9.455, 1.182, 20.98], [0.507, 7.734, 18.694], [7.702, 6.383, 22.916], [2.888, 8.188, 18.16], [4.311, 9.445, 17.443], [0.596, 5.211, 19.26], [9.826, 9.734, 13.18], [4.203, 3.579, 22.977], [7.866, 3.783, 17.761], [2.546, 5.294, 14.632], [6.07, 6.362, 18.806], [10.237, 6.663, 12.894], [3.502, 8.137, 12.869], [2.884, 1.642, 17.7], [9.413, 5.254, 17.004], [9.011, 6.358, 16.194], [4.326, 4.551, 15.293], [6.332, 9.056, 12.439], [6.79, 2.967, 14.505], [8.911, 6.377, 14.848], [2.628, 8.412, 15.285], [7.74, 7.718, 19.214], [7.593, 9.142, 12.91], [8.54, 10.118, 13.196], [3.748, 9.16, 15.561], [5.418, 6.002, 15.869], [6.457, 5.205, 17.203], [8.709, 3.214, 12.517], [10.072, 6.104, 14.122]]}, "structure_after_r2SCAN": {"cell_angstrom": [10.5, 10.5, 28.0], "elements": "O Si O Si O O Si Si O Si O Si O O O O Si O O O O Si Si O O O Si O O O O O Si O O O O Si O O O O Si O O Si Si Si O O O Si O O Si O O O O O O Si Si O O O O O Si Si Si Si O Hf O O Hf O O O Hf Hf O O O Hf O Hf O Hf O O Hf O O O O Hf O O O O O Hf Hf O O Hf Hf O O Hf Hf O Hf O O Hf O O O O O O O O Hf O Hf O Hf O O O O O O Hf O O O Hf Hf Hf O Li B O B O B O O B O O B O Li O O B", "tags": "001110000111110001010111100110010101011101101011111100110110000000000011112222222112121111212222121111112121222222222121111222211122121211112111111111111111111111", "positions_angstrom": [[10.264, 2.8, 5.292], [2.263, 7.018, 6.837], [4.004, 7.091, 10.717], [7.624, 2.39, 13.123], [5.89, 7.79, 12.247], [3.798, 2.827, 8.082], [10.419, 5.594, 7.332], [8.931, 3.667, 5.801], [3.517, 6.931, 5.834], [5.617, 7.354, 10.675], [4.727, 1.509, 10.27], [3.517, 2.315, 9.585], [9.535, 5.259, 10.869], [6.229, 8.659, 9.962], [2.628, 7.058, 8.417], [5.298, 7.05, 7.658], [6.586, 6.3, 8.25], [1.227, 0.968, 13.866], [7.691, 7.498, 8.315], [9.458, 7.829, 10.422], [1.378, 5.684, 6.654], [0.95, 10.177, 12.9], [5.944, 1.006, 11.177], [9.22, 2.735, 9.897], [0.832, -0.055, 11.248], [4.754, 1.205, 6.14], [3.985, 2.627, 6.477], [8.586, 9.578, 8.704], [2.174, 9.167, 13.221], [5.816, 10.239, 8.111], [1.142, 0.468, 5.923], [5.646, 10.189, 12.124], [9.658, 3.0, 8.363], [3.851, 1.62, 14.789], [2.437, 2.69, 5.929], [2.865, 2.479, 12.634], [10.167, 6.987, 8.109], [10.294, 6.651, 11.191], [3.104, 3.665, 10.358], [6.436, 2.258, 12.028], [7.506, 3.908, 5.015], [2.654, 9.084, 10.115], [7.0, 9.839, 9.145], [3.308, 9.922, 7.233], [0.734, 3.411, 11.492], [5.055, 7.336, 6.07], [1.649, 10.325, 9.843], [9.106, 8.005, 8.858], [6.247, 6.067, 9.855], [7.145, 0.561, 10.181], [1.335, 6.792, 10.665], [2.303, 3.716, 11.768], [1.452, 8.335, 6.329], [1.031, 9.946, 8.329], [2.612, 7.48, 9.958], [2.322, 1.247, 9.586], [5.306, 8.948, 5.847], [2.585, 5.049, 12.58], [1.484, 8.797, 15.457], [5.923, 6.235, 5.205], [10.247, 4.506, 8.515], [1.723, 9.815, 6.908], [6.281, 4.722, 5.776], [6.855, 5.044, 7.266], [4.933, 3.802, 5.848], [8.547, 2.899, 7.184], [9.44, 5.187, 6.111], [0.447, 2.175, 7.778], [0.943, 2.064, 6.208], [4.836, 10.209, 6.805], [2.429, 2.017, 14.129], [9.684, 3.671, 11.185], [3.028, 7.296, 14.238], [1.189, 9.322, 17.3], [0.914, 6.264, 22.533], [0.908, 8.705, 22.595], [9.663, 2.318, 22.172], [2.659, 6.313, 20.575], [4.409, 6.262, 22.532], [2.66, 1.065, 20.591], [2.659, 7.559, 22.164], [5.191, 2.856, 15.522], [2.732, 0.273, 17.164], [9.66, 9.038, 20.782], [8.971, 7.393, 16.553], [6.162, 2.317, 22.172], [5.934, 7.868, 17.147], [6.143, 1.168, 18.445], [7.863, 10.332, 18.902], [2.551, 6.383, 18.419], [6.157, 6.317, 20.574], [1.807, 3.25, 15.046], [0.912, 4.9, 21.056], [2.66, 3.783, 20.775], [7.911, 8.706, 22.597], [0.911, 3.462, 22.591], [6.612, 2.496, 16.898], [9.66, 7.561, 22.165], [4.35, 2.006, 17.462], [9.844, 2.613, 17.174], [2.048, 2.497, 17.755], [6.372, 10.372, 16.777], [4.766, 10.252, 18.886], [9.63, 6.475, 18.524], [4.41, 10.152, 21.073], [0.744, 0.002, 18.962], [9.663, 6.313, 20.578], [1.01, 3.859, 16.868], [7.912, 10.153, 21.075], [6.162, 3.788, 20.778], [7.912, 1.02, 22.55], [2.661, 2.315, 22.173], [0.91, 10.152, 21.073], [9.664, 3.783, 20.773], [7.914, 4.9, 21.054], [0.914, 1.018, 22.549], [4.408, 8.704, 22.593], [9.586, 1.012, 18.491], [4.412, 1.018, 22.548], [7.948, 2.332, 18.918], [4.408, 5.582, 18.805], [9.622, 10.006, 17.04], [2.338, 5.42, 16.668], [6.162, 9.042, 20.785], [7.914, 3.462, 22.587], [6.161, 1.069, 20.591], [6.16, 7.56, 22.164], [0.628, 5.582, 14.599], [7.798, 9.009, 17.33], [8.297, 0.938, 13.39], [4.41, 4.899, 21.056], [2.659, 9.038, 20.782], [7.985, 5.075, 18.954], [9.661, 1.064, 20.592], [0.717, 7.632, 18.361], [7.909, 6.265, 22.528], [3.085, 8.161, 17.728], [4.474, 9.421, 16.933], [0.819, 5.039, 18.785], [9.921, 9.703, 13.237], [4.41, 3.461, 22.589], [8.063, 3.677, 17.448], [2.674, 5.446, 14.54], [6.259, 6.313, 18.379], [10.233, 6.84, 12.771], [3.606, 8.028, 12.604], [3.029, 1.569, 17.517], [9.565, 5.182, 16.74], [9.084, 6.218, 15.895], [4.504, 4.607, 15.019], [6.418, 9.096, 12.462], [6.904, 2.992, 14.416], [8.831, 6.092, 14.562], [2.605, 8.686, 14.55], [7.935, 7.64, 18.812], [7.663, 9.158, 12.994], [8.641, 10.134, 13.193], [3.822, 9.276, 15.102], [6.023, 5.759, 15.172], [6.741, 5.185, 16.791], [8.777, 3.332, 12.473], [10.105, 6.143, 13.938]]}, "run_times": ["melt and quench of 2 cells with the learned potential PET-MAD, 64 runs (162 atoms): 2,270 to 5,914 s each on 4 vCPUs (AMD EPYC, Intel Xeon).", "r²SCAN relaxation, 128 runs (162 atoms): 100 to 643 s each on 16 vCPUs (AMD EPYC, Intel Xeon).", "HSE06 single point, 4 runs (162 atoms): 391 to 588 s each on 16 vCPUs (AMD EPYC)."]}